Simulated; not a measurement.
{"formula": "Li2Mo2O5(SeO3)2", "space_group": "Pmn2_1", "property": "the gap, split-off energies, and Rashba and valley splittings of an insulator", "method": {"name": "a study of the band edges with spin–orbit coupling, starting from the crystal as relaxed in r²SCAN", "program": "dft", "settings": {"functional": "r2SCAN"}, "run_in": "r²SCAN with spin–orbit coupling", "as_run": ["The DFT code calculated the crystal again in r²SCAN with spin–orbit coupling, self-consistently and with no atom moved."], "in_general": "The DFT code finds the band edges self-consistently with spin–orbit coupling, on the ground state's structure. A Rashba or other linear coefficient is half the slope at which the spins' branches part, from where time reversal joins them. In r²SCAN, split-off energies lie typically 5% under the measurements in Carrier and Wei (arXiv:cond-mat/0403409). One giant Rashba splitting matches Sakano's photoemission (arXiv:1205.3005). The gaps are too narrow. The DFT code gives the levels and spins. Our own scripts take their differences and slopes, and take the crystal field out of a split-off energy by Hopfield's model."}, "notes": ["The DFT code calculated the crystal again in r²SCAN with spin–orbit coupling, self-consistently and with no atom moved."], "structure": {"cell": {"a": 8.288, "b": 16.69, "c": 19.266}, "sites": [["Li", "2a", 0, 0.0037, 0], ["Li", "2a", 0, 0.015, 0.4855], ["Li", "2a", 0, 0.4933, 0.2531], ["Li", "2a", 0, 0.4986, 0.732], ["Li", "4b", 0.2256, 0.3391, 0.4943], ["Li", "4b", 0.2266, 0.1652, 0.2415], ["Li", "4b", 0.2319, 0.6729, 0.4866], ["Li", "4b", 0.2318, 0.8369, 0.245], ["Mo", "4b", 0.2017, 0.8621, 0.5709], ["Mo", "4b", 0.2029, 0.8431, 0.0628], ["Mo", "4b", 0.204, 0.0017, 0.8456], ["Mo", "4b", 0.2047, 0.6481, 0.8163], ["Mo", "4b", 0.2065, 0.489, 0.0949], ["Mo", "4b", 0.2073, 0.3504, 0.813], ["Se", "2a", 0, 0.0103, 0.2221], ["Se", "2a", 0, 0.1718, 0.8798], ["Se", "2a", 0, 0.2364, 0.3898], ["Se", "2a", 0, 0.2633, 0.6381], ["Se", "2a", 0, 0.2664, 0.1146], ["Se", "2a", 0, 0.4649, 0.9268], ["Se", "2a", 0, 0.5189, 0.4684], ["Se", "2a", 0, 0.6575, 0.1242], ["Se", "2a", 0, 0.7057, 0.6758], ["Se", "2a", 0, 0.7813, 0.3683], ["Se", "2a", 0, 0.7994, 0.9196], ["Se", "2a", 0, 0.9838, 0.678], ["O", "2a", 0, 0.0048, 0.7649], ["O", "2a", 0, 0.0069, 0.8964], ["O", "2a", 0, 0.1029, 0.2505], ["O", "2a", 0, 0.1818, 0.6839], ["O", "2a", 0, 0.2676, 0.8486], ["O", "2a", 0, 0.274, 0.0308], ["O", "2a", 0, 0.3121, 0.4442], ["O", "2a", 0, 0.4009, 0.7913], ["O", "2a", 0, 0.4798, 0.0143], ["O", "2a", 0, 0.4917, 0.1433], ["O", "2a", 0, 0.5999, 0.7867], ["O", "2a", 0, 0.6135, 0.4907], ["O", "2a", 0, 0.7253, 0.8592], ["O", "2a", 0, 0.7526, 0.0929], ["O", "2a", 0, 0.7873, 0.6228], ["O", "2a", 0, 0.8029, 0.2856], ["O", "2a", 0, 0.891, 0.0327], ["O", "2a", 0, 0.916, 0.5505], ["O", "4b", 0.155, 0.1961, 0.1338], ["O", "4b", 0.1552, 0.2491, 0.5757], ["O", "4b", 0.1558, 0.2573, 0.3307], ["O", "4b", 0.1566, 0.7285, 0.7302], ["O", "4b", 0.1564, 0.4748, 0.5171], ["O", "4b", 0.1558, 0.6152, 0.0787], ["O", "4b", 0.1578, 0.9637, 0.2683], ["O", "4b", 0.1596, 0.4004, 0.9177], ["O", "4b", 0.159, 0.7116, 0.378], ["O", "4b", 0.1603, 0.1322, 0.8352], ["O", "4b", 0.1624, 0.9196, 0.6726], ["O", "4b", 0.1628, 0.7711, 0.9695], ["O", "4b", 0.1685, 0.9847, 0.4139], ["O", "4b", 0.168, 0.0906, 0.5249], ["O", "4b", 0.1693, 0.4108, 0.2687], ["O", "4b", 0.1698, 0.066, 0.0406], ["O", "4b", 0.1689, 0.5718, 0.2926], ["O", "4b", 0.1721, 0.4924, 0.6647], ["O", "4b", 0.1987, 0.8716, 0.1483], ["O", "4b", 0.2004, 0.7904, 0.5071], ["O", "4b", 0.2163, 0.9012, 0.8287], ["O", "4b", 0.222, 0.6112, 0.899], ["O", "4b", 0.2351, 0.2868, 0.7438], ["O", "4b", 0.2371, 0.3885, 0.08]], "relaxed_in": "r²SCAN", "starting_structure": "a measured one from the Crystallography Open Database"}, "values": {"band_gap_with_spin–orbit_coupling_in_r²SCAN_in_eV": 2.68, "split-off_energy_of_the_valence_edge_in_r²SCAN_in_eV": null, "spin_splitting_at_the_valence_edge_in_r²SCAN_in_meV": 0, "linear_coefficient_of_the_valence_edge's_spin_splitting_in_r²SCAN_in_eV_Å": 0.0, "share_of_Rashba's_pattern_in_the_valence_edge's_spins_in_r²SCAN_in_%": 0, "share_of_the_valence_edge's_spins_on_one_axis_in_r²SCAN_in_%": null, "overall_share_of_the_valence_edge's_spins_on_one_axis_in_r²SCAN_in_%": null, "split-off_energy_of_the_conduction_edge_in_r²SCAN_in_eV": null, "spin_splitting_at_the_conduction_edge_in_r²SCAN_in_meV": 0, "linear_coefficient_of_the_conduction_edge's_spin_splitting_in_r²SCAN_in_eV_Å": null, "share_of_Rashba's_pattern_in_the_conduction_edge's_spins_in_r²SCAN_in_%": null, "share_of_the_conduction_edge's_spins_on_one_axis_in_r²SCAN_in_%": null, "overall_share_of_the_conduction_edge's_spins_on_one_axis_in_r²SCAN_in_%": null, "valley_splitting_of_the_valence_edge_in_r²SCAN_in_meV": 0}, "notes_on_the_results": {"notes": ["Band gap with the coupling: 2.68 eV, indirect, from Γ to the zone-boundary point k = (0.5, 0.5, 0), against 2.68 eV without it. At the conduction edge's k-point the direct gap is only 30 meV wider. Here k is in the reciprocal axes of the conventional cell.", "Without the coupling, neither edge is a threefold level that lies clear of the other bands, so no split-off energy is given.", "Spins at the valence edge: the band's two branches lie within 1 meV of each other. Near Γ they have no splitting that is linear in k, or one with a coefficient under 0.05 eV Å.", "Spins at the conduction edge: the band's two branches lie within 1 meV of each other. At the zone-boundary point k = (0.5, 0.5, 0) the level is fourfold, or nearly, so no one linear coefficient describes it. In the directions that were tried, a step of 0.004 Å⁻¹ parts the two levels nearest the gap as an α of up to 0.06 eV Å would, which doesn't count."]}, "run_times": {"this_calculation": ["r²SCAN+SOC single point with band energies (204 atoms, 4 k-points, with a search for the band edges over many further k-points): 96 min on 16 vCPUs (AMD EPYC)."]}}